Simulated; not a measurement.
{"formula": "YCuSb2", "space_group": "P4/nmm", "property": "surface energy and work function", "of": {"face": "(1 0 1)", "termination": "Sb, with CuSb at 0.62 Å beneath it as cut"}, "method": {"name": "r²SCAN on a slab", "program": "dft", "known_error": "In our r²SCAN tests, work functions were 0.2 eV too low on average and up to 0.7 (37 faces of 16 crystals), and five elements' mean surface energies within 21% of measurement; compounds' are untested."}, "notes": ["The surface stress is rough: in our test on one face of a metal, it went from 0.8 to 1.9 N/m with the mesh and the thickness.", "The slab is bare and stoichiometric. A learned potential (PET-OMat) chose its cut and starting positions, from which r²SCAN relaxed it. A reconstruction may have been missed, and no other thickness was tried.", "The values leave out spin–orbit coupling."], "values": {"surface_energy_J_per_m2": 0.77, "work_function_eV": 4.54, "tensile_surface_stress_averaged_over_directions_N_per_m": 1.5, "outer_atoms_move_out_from_slab_middle_A": {"Sb": -0.03}}, "structure": {"origin_choice": 2, "cell": {"a": 4.256, "c": 10.103}, "sites": [["Y", "2c", 0.25, 0.25, 0.2523], ["Cu", "2a", 0.75, 0.25, 0], ["Sb", "2b", 0.75, 0.25, 0.5], ["Sb", "2c", 0.25, 0.25, 0.8426]], "relaxed_in": "r²SCAN", "starting_structure": "a calculated one from the Materials Project", "slab": {"atoms": 24, "thickness_A": 11.8, "surface_cell": {"a": 4.26, "b": 10.96, "gamma": 90.0}}}, "ground_state": {"method": "r²SCAN", "program": "dft", "energy_above_hull_meV_per_atom": 0, "magnetic_order": "none"}, "notes_on_the_results": {"notes": ["The cut breaks 12.9 Y–Sb (3.16 to 3.28 Å), 4.3 Cu–Cu (3.01 Å), 4.3 Cu–Sb (2.66 Å), 4.3 Sb–Sb (3.01 Å) and 4.3 Y–Cu (3.32 Å) bonds per nm², for the two new faces together."]}, "run_times": {"this_property": ["The learned potential PET-OMat, first guess at the structure, which DFT may not use (8 atoms): 9 s on 4 vCPUs (AMD EPYC).", "The learned potential PET-OMat, screening and relaxations of candidate slabs, 3 runs (at most 112 atoms): from 20 s (1 face) to 2.3 min (12 faces) on 16 vCPUs, summing to 3.1 min.", "r²SCAN relaxation in a fixed cell, 4 runs (cell with vacuum): from 16 s (16 atoms, 81 k-points, 4 steps) to 60 s (32 atoms, 45 k-points, 6 steps) on 16 vCPUs (AMD EPYC), summing to 2.9 min.", "r²SCAN single point, 5 runs: from 17 s (16 atoms, 169 k-points, cell with vacuum) to 49 s (32 atoms, 91 k-points, cell with vacuum) on 16 vCPUs (AMD EPYC), summing to 2.7 min.", "r²SCAN single point, 3 runs (8 atoms): from 29 s (1,183 k-points) to 69 s (1,248 k-points) on 4 vCPUs (AMD EPYC), summing to 2.8 min.", "Together these used 2.5 vCPU-hours.", "These runs were for 4 cuts of its faces together."]}}